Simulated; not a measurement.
{"formula": "C17H16O2", "space_group": "P-1", "property": "orbital make-up of the electronic states", "method": {"name": "r²SCAN+rVV10, with Löwdin's projections of the states", "program": "our DFT code", "known_error": "In our tests on 61 crystals, our DFT code and VASP agreed within 0.05 eV on a centre and 1 point on a share nine times in ten, but another choice of orbitals often changes a share by 10 to 60% of itself, and typically moves a centre by 0.1 eV, or by 0.3 for an early metal's d and 0.7 for a metal's p."}, "notes": ["Our DFT code projects the states on free atoms' orbitals, made orthogonal by Löwdin's method, and our own script averages over energy, so counts and shares are approximate.", "A shell's centre is the mean energy of the middle 80% of its filled states, over all its element's atoms, and its marks are the means around their 10% and 90% points. Its count includes its share of the bonds, so a formally empty shell has one too.", "What a shell has below the lowest energy that is counted, as in the 2s bands of N, O and F, is left out, so its count can be short.", "Energies are from the valence-band top, and states are counted down to −12 eV. A shell may have gaps between its marks, so its centre is a mean and needn't be a level. Weight in a distant band can pull a mark far out, and the centre too.", "The shares of the highest filled and the lowest empty state are means over any states that are degenerate with them. Those within 0.3 eV can differ, since a flatter band nearby can outweigh that state.", "The rest of the states lies in shells that aren't named, such as most elements' outer s, or in no orbital, as between the atoms.", "The remaining notes are on the crystal's structure and ground state.", "In a crystal of molecules, the gap in r²SCAN+rVV10 was typically 35 to 45% narrower than by G₀W₀ in our tests."], "values": {"filled_shells": {"C 2p": {"electrons_per_atom": 2.8, "centre_eV": -4.75, "lower_mark_eV": -9.0, "upper_mark_eV": -1.0}, "H 1s": {"electrons_per_atom": 0.7, "centre_eV": -5.29, "lower_mark_eV": -9.5, "upper_mark_eV": -2.8}, "O 2p": {"electrons_per_atom": 4.4, "centre_eV": -3.85, "lower_mark_eV": -8.0, "upper_mark_eV": -0.3}}, "shares_within_0.3_eV_of_the_valence_band_top_percent": {"C 2p": 62, "O 2p": 32, "H 1s": 4, "the rest": 2}, "shares_within_0.3_eV_of_the_conduction_band_bottom_percent": {"C 2p": 73, "O 2p": 18, "H 1s": 5, "the rest": 4}, "shares_of_the_highest_filled_state_percent": {"C 2p": 71, "O 2p": 23, "H 1s": 5, "the rest": 1}, "shares_of_the_lowest_empty_state_percent": {"C 2p": 72, "O 2p": 19, "H 1s": 5, "the rest": 4}}, "structure": {"cell": {"a": 4.906, "b": 10.636, "c": 12.216, "alpha": 91.91, "beta": 89.73, "gamma": 81.12}, "sites": [["C", "2i", 0.0197, 0.1423, 0.1634], ["C", "2i", 0.0091, 0.8372, 0.7217], ["C", "2i", 0.0072, 0.7352, 0.251], ["C", "2i", 0.0572, 0.4271, 0.6234], ["C", "2i", 0.0869, 0.6132, 0.2895], ["C", "2i", 0.1662, 0.7859, 0.9031], ["C", "2i", 0.1815, 0.084, 0.3534], ["C", "2i", 0.2143, 0.1843, 0.7012], ["C", "2i", 0.2049, 0.473, 0.1245], ["C", "2i", 0.2131, 0.7431, 0.6787], ["C", "2i", 0.2468, 0.0454, 0.1154], ["C", "2i", 0.2772, 0.3461, 0.5745], ["C", "2i", 0.3127, 0.5259, 0.2301], ["C", "2i", 0.3567, 0.2248, 0.6134], ["C", "2i", 0.3756, 0.6919, 0.861], ["C", "2i", 0.3937, 0.6685, 0.7472], ["C", "2i", 0.4173, 0.3758, 0.0671], ["H", "2i", -0.0016, 0.5225, 0.5946], ["H", "2i", 0.0269, 0.4264, 0.1436], ["H", "2i", 0.1217, 0.1043, 0.4389], ["H", "2i", 0.1316, 0.5501, 0.0703], ["H", "2i", 0.1201, 0.7656, 0.1826], ["H", "2i", 0.1539, 0.8008, 0.9914], ["H", "2i", 0.1833, -0.0174, 0.3347], ["H", "2i", 0.236, 0.9495, 0.143], ["H", "2i", 0.2759, 0.0899, 0.7325], ["H", "2i", 0.2299, 0.7247, 0.5908], ["H", "2i", 0.2397, 0.0434, 0.0261], ["H", "2i", 0.3938, 0.1021, 0.343], ["H", "2i", 0.3868, 0.3791, 0.5065], ["H", "2i", 0.4494, 0.0672, 0.1395], ["H", "2i", 0.4851, 0.5765, 0.2114], ["H", "2i", 0.5295, 0.1623, 0.5756], ["O", "2i", 0.409, 0.3513, 0.9686], ["O", "2i", 0.4178, 0.4231, 0.3006]], "relaxed_in": "r²SCAN+rVV10", "starting_structure": "a measured one from the Crystallography Open Database"}, "ground_state": {"method": "r²SCAN+rVV10", "program": "our DFT code", "energy_above_hull_meV_per_atom": 159, "magnetic_order": "none"}, "notes_on_the_results": {"notes": ["The remaining notes are on the crystal's structure and ground state.", "Its volume ends 8% smaller than in the measured structure from which it began. The calculation leaves out thermal and zero-point expansion."]}, "run_times": {"this_property": ["Our DFT code, r²SCAN+rVV10 single point with density of states (70 atoms, 45 k-points, 360-point k-mesh for the density of states): 4.5 min on 16 vCPUs (Intel Xeon)."]}}